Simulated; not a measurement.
{"formula": "MgP3O9", "space_group": "Cc", "property": "dielectric response", "method": {"name": "r²SCAN finite displacements for the vibrations and the Born charges, by forces and Berry phases, and HSE06 perturbation theory for the electronic permittivity, at 0 K, in its magnetic order", "program": "dft", "known_error": "In our tests of this method on magnetic insulators in which HSE06 gave a value, most of them with a U, the electronic permittivity was typically 5% from the measured one (12 crystals, whose mean errors reached 10%), and the static one typically 7% (15, many measured at room temperature, whose mean errors reached 21%)."}, "notes": ["Perturbation theory here doesn't take r²SCAN with spin, so the electronic permittivity is HSE06's, on the same structure.", "The indices and the reflectance, at normal incidence, hold well below the gap and above the vibrations, and the polarisability is by Clausius and Mossotti's relation. A single permittivity is a mean over directions, and the single index and the reflectance follow from the mean electronic permittivity. The principal indices are listed lowest first, and the birefringence is their spread.", "Tensors have x along a and y in the plane of a and b, and a Born tensor is that of the atom at its site's listed position, with a row for each direction of the field. An element's sites are numbered in the structure's order.", "The listed frequencies are harmonic, at Γ and transverse, with each degenerate set given once. Stability away from Γ wasn't calculated.", "The static permittivity is for a cell that keeps its shape, so it leaves out any part from a piezoelectric strain.", "The remaining notes are on the crystal's structure and ground state.", "r²SCAN can choose the wrong magnetic order, or give one to a crystal that really has none."], "caution": "Some of these results are doubtful; see the notes after them.", "values": {"static_permittivity": 10.4, "electronic_permittivity": 4.21, "ionic_permittivity": 6.21, "refractive_index": 2.05, "principal_refractive_indices": [1.568, 1.602, 2.759], "birefringence": 1.19, "reflectance_below_the_gap": 0.119, "electronic_polarisability_Å3_per_formula_unit": 20.4, "static_permittivity_tensor": [[8.97, 0, 7.07], [0, 5.01, 0], [7.07, 0, 17.3]], "electronic_permittivity_tensor": [[3.91, 0, 2.23], [0, 2.46, 0], [2.23, 0, 6.27]], "born_charges_e": [{"site": "Mg", "mean": 2.38, "tensor": [[2.37, -0.16, -0.26], [-0.03, 2.46, -0.18], [-0.32, -0.68, 2.3]]}, {"site": "P1", "mean": 4.42, "tensor": [[3.94, -1.71, 2.44], [-0.56, 3.09, 0.04], [1.37, -1.37, 6.23]]}, {"site": "P2", "mean": 3.09, "tensor": [[3.13, -4.28, -0.25], [0.36, 3.65, 0.75], [-0.75, -6.39, 2.48]]}, {"site": "P3", "mean": 3.7, "tensor": [[2.79, -1.14, -0.45], [-0.1, 3.41, -0.25], [-0.22, -2.29, 4.89]]}, {"site": "O1", "mean": -1.46, "tensor": [[-1.65, -0.01, -0.16], [-0.22, -1.02, 0.12], [0.38, 0.66, -1.71]]}, {"site": "O2", "mean": -1.07, "tensor": [[-0.33, -0.39, -0.77], [0, -0.87, -0.2], [0.45, -0.79, -2.03]]}, {"site": "O3", "mean": -1.49, "tensor": [[-1.3, -0.66, -0.63], [0.39, -1.4, 0.65], [-0.58, -1.01, -1.79]]}, {"site": "O4", "mean": -2.14, "tensor": [[-1.18, 0.39, -0.68], [0.26, -1.27, 0.82], [-1.26, 1.6, -3.98]]}, {"site": "O5", "mean": -1.93, "tensor": [[-2.8, 2.68, 0.25], [1.1, -2.17, -0.24], [-1.36, 2.12, -0.81]]}, {"site": "O6", "mean": -1.51, "tensor": [[-1.02, 0.37, 0.2], [-0.94, -2.15, 0.3], [1.79, 2.56, -1.35]]}, {"site": "O7", "mean": -0.82, "tensor": [[-0.56, -1.11, -0.02], [-0.14, -1.15, -0.17], [0.48, -1.79, -0.76]]}, {"site": "O8", "mean": -1.66, "tensor": [[-1.32, -0.32, -0.06], [-0.18, -1.49, 0.47], [0.09, 0.34, -2.18]]}, {"site": "O9", "mean": -1.49, "tensor": [[-2.09, 0.44, 0.39], [0.19, -1.09, -0.08], [-0.09, 0.29, -1.29]]}], "infrared_active_frequencies_cm-1": [84, 92, 101, 107, 109, 117, 124, 133, 146, 151, 170, 172, 191, 204, 205, 217, 225, 251, 252, 265, 271, 280, 284, 298, 303, 314, 315, 339, 345, 349, 352, 360, 362, 370, 380, 394, 410, 413, 424, 426, 449, 464, 471, 488, 493, 494, 500, 523, 532, 551, 570, 627, 660, 693, 715, 750, 766, 936, 942, 943, 977, 1018, 1022, 1060, 1068, 1076, 1092, 1142, 1149, 1196, 1199, 1251, 1254, 1288, 1308], "permittivity_that_each_adds": [0.0, 0.4, 0.02, 0.09, 0.01, 0.0, 0.08, 0.06, 0.0, 0.0, 0.0, 0.26, 0.0, 0.52, 0.0, 0.0, 0.29, 0.0, 0.0, 0.0, 0.0, 0.15, 0.02, 0.02, 0.04, 0.12, 0.58, 0.03, 0.05, 0.57, 0.0, 0.63, 0.02, 0.16, 0.02, 0.0, 0.02, 0.17, 0.1, 0.31, 0.03, 0.01, 0.05, 0.0, 0.12, 0.0, 0.01, 0.0, 0.05, 0.1, 0.0, 0.01, 0.03, 0.03, 0.04, 0.0, 0.0, 0.17, 0.07, 0.5, 0.02, 0.0, 0.0, 0.01, 0.01, 0.01, 0.02, 0.01, 0.02, 0.0, 0.01, 0.02, 0.01, 0.04, 0.01], "other_optical_frequencies_cm-1": [], "highest_polar_longitudinal_frequency_cm-1": 1333}, "structure": {"cell": {"a": 13.363, "b": 6.677, "c": 9.548, "beta": 129.13}, "sites": [["Mg", "4a", 0, 0.2237, 0], ["P", "4a", 0.138, 0.4147, 0.8259], ["P", "4a", 0.2653, 0.0817, 0.7783], ["P", "4a", 0.3607, 0.4034, 0.6723], ["O", "4a", 0.0462, 0.3297, 0.8459], ["O", "4a", 0.0825, 0.4941, 0.1444], ["O", "4a", 0.1456, 0.0146, 0.1213], ["O", "4a", 0.2257, 0.4183, 0.4703], ["O", "4a", 0.2426, 0.2501, 0.8723], ["O", "4a", 0.3408, 0.1855, 0.7232], ["O", "4a", 0.3558, 0.0696, 0.424], ["O", "4a", 0.3629, 0.4448, 0.2875], ["O", "4a", 0.4684, 0.3861, 0.6674]], "relaxed_in": "r²SCAN", "starting_structure": "a calculated one from the Alexandria database"}, "ground_state": {"method": "r²SCAN", "program": "dft", "energy_above_hull_meV_per_atom": 100, "magnetic_order": "ferromagnetic", "kind_of_order_is_decided_in_this_method": false}, "notes_on_the_results": {"notes": ["For one entry of the Born tensor of the site P1, r²SCAN gives 6.23 e and HSE06 gives 10.00 e. So large a difference is rare in our runs, and either calculation's Born charges may be far off, as may any figure that rests on them.", "Of the 6.21 that the ions add to the mean permittivity, 0.63 comes from the vibration at 360 cm⁻¹ (kinetic energy 74% O and 18% P), 0.58 from that at 315 cm⁻¹ (52% O and 38% Mg) and 0.57 from that at 349 cm⁻¹ (73% O, 16% Mg and 11% P). The lowest vibration that adds 0.1 or more is at 92 cm⁻¹ (79% O and 20% P), and adds 0.40. The polar vibrations' mean frequency, weighted by what each adds and taken over inverse squares, is 226 cm⁻¹.", "The lowest optical vibration's kinetic energy is 75% O and 22% P, and the highest one's 56% O and 44% P.", "Where the gap without exact exchange is narrow or closed, as it is here, HSE06's electronic permittivity can be far off.", "A comparison in PBEsol, on the crystal relaxed again, gave no result. In PBEsol the least direct gap is only 0.15 eV, under our limit of 0.3 eV, below which the response to a field may not be converged. That relaxation, and any run in PBEsol with phonons or Berry phases, count in this record's times, but not in its values.", "The remaining notes are on the crystal's structure and ground state.", "The magnetic order is undecided, since the lowest states are too close to rank with confidence.", "The gap depends on the order: in r²SCAN and on the same k-points, another state, with opposed spins and no net moment, has a gap that is 0.05 eV wider.", "Where a spin is spread over several atoms, as here, the gap in r²SCAN was typically about half of HSE06's in our tests."]}, "run_times": {"this_property": ["r²SCAN finite-difference Γ-point phonons with their ground state (26 atoms, 135 k-points, spin-polarised): 17 min on 16 vCPUs (AMD EPYC).", "r²SCAN single point with Berry-phase polarisation, 79 runs (26 atoms, 6×6×6 k-mesh, spin-polarised): 31 s to 5.3 min each on 16 vCPUs, summing to 2.0 h.", "HSE06 single point (26 atoms, 36 k-points, spin-polarised): 1.8 min on 16 vCPUs (Intel Xeon).", "HSE06 DFPT permittivity and Born charges with their ground state (26 atoms, 36 k-points, further k-points of its own for the field's response, spin-polarised): 9.1 min on 32 vCPUs (AMD EPYC).", "PBEsol single point (26 atoms, 36 k-points, spin-polarised): 23 s on 4 vCPUs (Intel Xeon).", "PBEsol single point (26 atoms, 120 k-points, spin-polarised): 31 s on 16 vCPUs (Intel Xeon).", "PBEsol relaxation (26 atoms, 60 k-points, spin-polarised, 9 steps): 41 s on 16 vCPUs (Intel Xeon).", "PBEsol single point with band energies, 2 runs (26 atoms, 120 k-points, spin-polarised): 25 s (bands at 24 k-points) and 37 s (bands at 116 k-points) on 16 vCPUs (Intel Xeon).", "Together these used 43 vCPU-hours."]}}